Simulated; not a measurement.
{"formula": "Y3Fe7B2", "space_group": "P6_3/mmc", "property": "plasma frequency and Fermi velocity", "method": {"name": "r²SCAN", "program": "The DFT code and BoltzTraP2 26.3.1", "known_error": "In our tests on 28 metals, its plasma frequencies missed the measured ones by 13% in the median and were mostly too high, most of all in the magnets Fe and FeSn, at 1.7 and 2.6 times the measured."}, "notes": ["BoltzTraP2 interpolated the bands from 12512 irreducible k-points. The sums over the Fermi surface are at 300 K, without spin–orbit coupling. The plasma frequency is Drude's, unscreened. All electrons are taken to have one mean free path λ, which isn't calculated. Correlations that make electrons heavier are left out.", "These are the figures of the magnetic order that is given, and can change much with that order.", "The remaining notes are on the crystal's structure and ground state.", "r²SCAN puts the magnetic metals Cr, Fe and Co too low in energy beside many of their compounds, so one that has been made can seem unstable, most of all where that element is among its competing phases.", "r²SCAN can give a metal moments that are too large, or that the real one lacks, and can choose the wrong order."], "caution": "Some of these results are doubtful; see the notes after them.", "values": {"plasma_frequency_eV": 2.07, "rms_fermi_velocity_1e5_m_per_s": 2.29, "resistivity_times_mean_free_path_1e-16_ohm_m2": 29.9, "lowest_plasma_frequency_eV": 2.02, "highest_plasma_frequency_eV": 2.17, "resistivity_times_mean_free_path_along_best_axis_1e-16_ohm_m2": 29.4, "resistivity_times_mean_free_path_along_worst_axis_1e-16_ohm_m2": 30.9, "spin_polarisation_of_current_percent": 47}, "structure": {"cell": {"a": 5.165, "c": 14.63}, "sites": [["Y", "2c", "1/3", "2/3", 0.25], ["Y", "4f", "1/3", "2/3", 0.0344], ["Fe", "2a", 0, 0, 0], ["Fe", "12k", 0.1651, 0.3302, 0.6463], ["B", "2b", 0, 0, 0.25], ["B", "2d", "1/3", "2/3", 0.75]], "relaxed_in": "r²SCAN", "starting_structure": "a guess, made by putting other elements into another crystal's structure, and relaxing or resizing it with learned potentials"}, "ground_state": {"method": "r²SCAN", "program": "dft", "energy_above_hull_meV_per_atom": 51, "magnetic_order": "ferromagnetic", "kind_of_order_is_decided_in_this_method": false}, "notes_on_the_results": {"notes": ["The plasma frequency is 2.02 eV in the ab plane and 2.17 along c, with a root mean square of 2.07.", "The resistivity times λ is 29.4 × 10⁻¹⁶ Ω m² in the ab plane and 30.9 along c, with a harmonic mean of 29.9.", "The mean plasma frequency is 1.77 eV for the majority spin and 1.07 eV for the minority spin, which add in squares. In these sums the two spins have 0.21 and 0.23 states per eV and atom, with root-mean-square velocities of 2.84 and 1.64 × 10⁵ m/s. With one relaxation time, the current's spin polarisation is 47%, in favour of the majority spin.", "These figures aren't quite converged: between the two densest k-meshes that were used, the lowest, the middle and the highest plasma frequency differ by 0.01, 0.01 and 0.17 eV, and their root mean square by 3%.", "The remaining notes are on the crystal's structure and ground state.", "The magnetic order is undecided, since the lowest states are too close to rank with confidence."]}, "run_times": {"this_property": ["r²SCAN single point with band energies, 108 runs (24 atoms, 400 k-points, spin-polarised): from 45 s (bands at 36 k-points) to 4.9 min (bands at 247 k-points) on 16 vCPUs (Intel Xeon), summing to 3.4 h.", "BoltzTraP2, band interpolation and Boltzmann transport, 6 runs (24 atoms): from 4 s (27 bands, 36 irreducible k-points) to 56 s (27 bands, 2,340 irreducible k-points) on 4 vCPUs, summing to 95 s.", "BoltzTraP2, band interpolation and Boltzmann transport, 2 runs (24 atoms, 27 bands): 4.4 min (5,928 irreducible k-points) and 22 min (12,512 irreducible k-points) on 32 vCPUs.", "Together these used 69 vCPU-hours."]}}